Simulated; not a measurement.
{"formula": "C", "space_group": "Fd-3m", "property": "point defect", "of": {"defect": "interstitial Li"}, "method": {"name": "r²SCAN supercell at one k-point, searched from several starting structures in PBEsol, corrected for its size, and set against HSE06's band edges, with the energies of the states that are stable or nearly so from a larger supercell of 280 atoms", "program": "VASP 6.6.1, with our DFT code for the band edges and the permittivity, and pydefect 0.10.1 for the correction", "known_error": "This sort of defect wasn't checked systematically, but donors' levels deeper than 0.1 eV were 0.4 eV from measured ones on average, and anion vacancies' 0.6 eV; formation energies were 0.5 eV off for Schottky and Frenkel pairs, nearly all in halides, and a like calculation of neutral oxygen vacancies was 0.8 eV off; those tests had no larger supercell."}, "notes": ["Charges from +1 to −1 were calculated, in a supercell of 128 atoms whose images lie 10.1 Å apart. There, at one mean-value k-point, away from Γ, VASP relaxed four defect structures with PBEsol, and then, with r²SCAN, the best at each charge that the defect held. A relaxation stops, often at its first step in the second functional, once it is predicted to gain under 4 meV more in the first or 8 meV in the second, and that gain is counted. One that runs out of steps may have up to 50 meV left. The size correction (after Kumagai and Oba) uses a static permittivity of 5.8.", "A charge more negative than 0 would be unusual for this defect, and isn't counted. Its last electrons may be trapped on the host's atoms beside it. Whether a charge more negative than 0 is stable isn't known, since that turns on an energy that this method can't give.", "The remaining notes are on the crystal's structure and ground state.", "A real form can lie above another if it is made at high pressure or temperature. DFT can also misrank two forms, as r²SCAN puts rutile above anatase, and hcp Co above bcc.", "The gap in r²SCAN is typically 20 to 30% too narrow, by our tests."], "caution": "Some of these results are doubtful; see the notes after them.", "values": {"host_band_gap_eV": 5.3, "stable_charges": [1, 0], "further_charges_may_be_stable": true, "transition_levels": [{"charges": "+1/0", "above_valence_band_eV": 4.59, "below_conduction_band_eV": 0.71}], "formation_energy_with_fermi_level_at_valence_band_top_eV": {"+1": 4.27, "0": 8.86}, "formation_energy_with_fermi_level_in_mid_gap_eV": 6.92, "growth_for_these_energies": {"favours_the_defect": "most", "chemical_potentials_from_elements_at_0_K_eV": {"Li": -0.23}, "in_equilibrium_with": ["the phases into which the crystal would decompose, in its place", "solid LiC₁₂ from the Materials Project"]}, "unpaired_electrons": {"+1": 0, "0": 1}, "capture_of_a_carrier": {"charge_before": 0, "captures": "hole", "zero_phonon_line_eV": 4.59, "relaxation_energy_eV": 1.12, "mean_phonon_energy_meV": 79, "huang_rhys_factor": 14.3, "classical_barrier_to_nonradiative_capture_eV": 2.68, "emission_peak_if_radiative_eV": 3.47, "emission_width_at_300_K_eV": 0.73}}, "structure": {"origin_choice": 2, "cell": {"a": 3.56}, "sites": [["C", "8a", 0.125, 0.125, 0.125]], "relaxed_in": "r²SCAN", "starting_structure": "a measured one from the Crystallography Open Database"}, "ground_state": {"method": "r²SCAN", "program": "our DFT code", "energy_above_hull_meV_per_atom": 113, "magnetic_order": "none"}, "notes_on_the_results": {"notes": ["Aligned by the mean electrostatic potential, HSE06's valence-band top lies 0.60 eV below r²SCAN's, and its conduction-band bottom 0.38 eV above r²SCAN's, whose gap is 4.32 eV with the supercell's settings. Unless it is said below, a deep level stays put while those edges move, so its depth changes by that edge's shift.", "With r²SCAN, VASP also relaxed the states that are stable or nearly so in a larger supercell, of 280 atoms whose images lie 12.8 Å apart, and corrected them likewise. That changed their energies by −0.03 eV at +1, −0.10 eV at 0 and −0.25 eV at −1. The results include those changes, while the structures, the relaxation that follows a capture and any other state's energy are the first cell's. Counting from the valence-band top, the first cell alone gave (+1/0) at 4.67 eV; (0/−1) at 5.01 eV. Not all of that is settled. A still larger cell might move (0/−1) by up to as much again, either way.", "At a charge of +1, it has 10 C at 1.63 to 1.83 Å. At a charge of 0, with one unpaired electron and 64% of the atoms' spin on two C, it has 10 C at 1.62 to 1.95 Å. At a charge of −1, it has 9 C at 1.61 to 1.89 Å.", "These energies put the crystal 113 meV per atom above its competing phases of other formulas, so it is taken as level with them, which narrows the chemical potentials' range or fixes them. From its element at 0 K, whatever else that would form, it costs 0.22 eV less.", "At a charge of 0 the defect can capture a hole from the valence-band top, which frees 4.59 eV. The atoms then move, by 1.2 amu^½ Å in mass-weighted distance, and give 1.12 eV to phonons, so the emission peaks at 3.47 eV. By the forces that set off that motion, the phonons' mean energy is 79 meV, and so the Huang–Rhys factor is 14. That makes the band 0.70 eV wide at half its height in the cold, and 0.73 eV at 300 K. The two states' parabolas cross 2.7 eV up, which is the classical barrier to capture without light. Any error in HSE06's gap passes into these energies. Stiff modes rule the phonons' mean energy, so the Huang–Rhys factor is a lower bound. In our tests in GaN, this method's emission peaks were 0.15 to 0.9 eV too low.", "These numbers aren't settled, and are only for information. With the Fermi level at the valence-band top, the formation energy came out at 13.72 eV at a charge of −1. Counted from the valence-band top, the runs put the level (0/−1) at 4.86 eV.", "No growth is in equilibrium with so unstable a crystal. Its own atoms' chemical potentials are on average 0.11 eV higher than those that are used, and one element's may be several times that, which would shift the formation energies, but not the levels.", "Only the nearest neighbours are listed, so longer bonds may be left out. HSE06 often makes so wide a gap too narrow, by a few tenths of an eV or, in the widest, by over 2 eV, so levels may lie further from one edge or both than is given, and one just inside the true gap may be missed. The edges' error also passes into the formation energies of charged states, and of those with a shallow or localised carrier.", "The remaining notes are on the crystal's structure and ground state.", "Another structure of this formula, a measured one (COD 1200018) in space group R-3m, whose strongest bonds, judged by their lengths, form layers, lies 113 meV per atom below the crystal."]}, "run_times": {"this_property": ["Our DFT code, r²SCAN single point (2 atoms, 9×9×9 k-mesh): 3 s on 4 vCPUs (AMD EPYC).", "Our DFT code, HSE06 single point with band energies (2 atoms, 432 k-points, bands at 2 k-points): 3 s on 16 vCPUs (Intel Xeon).", "Our DFT code, r²SCAN single point with band energies (2 atoms, 12×12×12 k-mesh, bands at 4 k-points): 2 s on 4 vCPUs (AMD EPYC).", "Our DFT code, r²SCAN DFPT Γ-point phonons, permittivity and Born charges with their ground state (2 atoms, 9×9×9 k-mesh, 9×9×9 k-mesh for the density and further k-points of its own for the field's response): 4 s on 4 vCPUs (AMD EPYC).", "pydefect, finite-size charge corrections, 8 runs: 2 to 3 s each on 4 vCPUs (AMD EPYC), summing to 21 s.", "Its runs, timed or not, include those on the perfect crystal, and any on an element, but not those behind its hull of competing phases."]}}